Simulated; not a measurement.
{"formula": "La5Ga4SnSb10", "space_group": "P1", "property": "band gap", "method": {"name": "HSE06, without phonons or spin–orbit coupling", "program": "dft", "known_error": "In our tests HSE06 closed several narrow gaps, of up to 0.3 eV, and an optical one of 0.75 eV. A zero can also be false where the real crystal has a lower symmetry."}, "structure": {"cell": {"a": 4.414, "b": 11.735, "c": 22.008, "alpha": 100.82, "beta": 90, "gamma": 89.97}, "sites": [["La", "1a", 0, 0, 0], ["La", "1a", -0.0001, 0.005, 0.8001], ["La", "1a", 0.4899, 0.4443, 0.7435], ["La", "1a", 0.4915, 0.4489, 0.9451], ["La", "1a", 0.4961, 0.4497, 0.1427], ["La", "1a", 0.4974, 0.4436, 0.5395], ["La", "1a", 0.5009, 0.4484, 0.3395], ["La", "1a", 0.99, -0.0002, 0.3945], ["La", "1a", 0.9921, 0.0052, 0.5962], ["La", "1a", 0.9961, 0.9986, 0.1972], ["Ga", "1a", 0.2446, 0.7241, 0.1988], ["Ga", "1a", 0.2444, 0.7243, 0.3945], ["Ga", "1a", 0.2446, 0.7242, 0.0038], ["Ga", "1a", 0.2443, 0.7245, 0.6095], ["Ga", "1a", 0.2446, 0.7242, 0.8167], ["Ga", "1a", 0.7446, 0.7243, 0.1412], ["Ga", "1a", 0.7443, 0.7244, 0.3371], ["Ga", "1a", 0.7447, 0.7243, 0.9464], ["Sn", "1a", 0.7444, 0.7246, 0.5373], ["Sn", "1a", 0.7449, 0.7245, 0.7442], ["Sb", "1a", -0.0011, 0.5415, 0.6508], ["Sb", "1a", 0.0025, 0.5431, 0.449], ["Sb", "1a", 0.4873, 0.9062, 0.4855], ["Sb", "1a", 0.4902, 0.9075, 0.6877], ["Sb", "1a", 0.4941, 0.8982, 0.2865], ["Sb", "1a", 0.4979, 0.8985, 0.0879], ["Sb", "1a", 0.4971, 0.2238, 0.021], ["Sb", "1a", 0.4968, 0.2253, 0.8215], ["Sb", "1a", 0.5011, 0.903, 0.8899], ["Sb", "1a", 0.4963, 0.2231, 0.2191], ["Sb", "1a", 0.494, 0.2253, 0.6196], ["Sb", "1a", 0.4939, 0.2233, 0.4179], ["Sb", "1a", 0.9953, 0.2237, 0.5182], ["Sb", "1a", 0.9969, 0.2248, 0.3186], ["Sb", "1a", 0.9929, 0.224, 0.7203], ["Sb", "1a", 0.9964, 0.2251, 0.1205], ["Sb", "1a", 0.9947, 0.2252, 0.9218], ["Sb", "1a", 0.9894, 0.5453, 0.854], ["Sb", "1a", 0.9941, 0.5498, 0.0533], ["Sb", "1a", 0.9975, 0.5505, 0.252]], "relaxed_in": "r²SCAN+rVV10", "starting_structure": "a calculated one from the Materials Project"}, "values": {"band_gap_eV": 0.0, "band_gap_with_spin_orbit_eV": null}, "ground_state": {"method": "r²SCAN+rVV10", "program": "dft", "energy_above_hull_meV_per_atom": 17, "band_gap_eV": 0.0, "band_gap_with_spin_orbit_eV": 0.0, "magnetic_order": "none"}, "notes_on_the_results": {"notes": ["HSE06 with spin–orbit coupling wasn't run, since it would probably need more memory than a run is given here."]}, "run_times": {"this_property": ["HSE06 single point with band energies (40 atoms, 6 k-points, bands at 16 k-points): 8.0 min on 32 vCPUs (Intel Xeon)."]}}